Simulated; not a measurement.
{"formula": "PbBiPuO6", "space_group": "P-31c", "property": "relaxed structure and formation energy", "method": {"name": "r²SCAN", "program": "dft", "known_error": "On compounds of Pa to Cm in our tests, with or without rVV10, it missed over 50 measured formation enthalpies by 0.07 to 0.08 eV per atom and 147 volumes by 2.2% on average."}, "notes": ["A learned potential took the relaxation's first steps, and DFT finished it. No distortion of lower symmetry was looked for, except any that an order of spins or orbitals brings, so the crystal may be unstable against one.", "The values with spin–orbit coupling rest on a further run, with no atom moved and the spins started along c. All the others leave it out. With Pa to Cm we haven't tested the coupling's effect on the formation energy against measurement, and it can differ much between functionals and between programs.", "The hull is built from a list of measured and predicted phases of these elements, in the same method. Most of those were relaxed by a learned potential and then loosely by DFT, which in a few left the potential's cell as it was.", "In our tests the cohesive energies of Th to Cm missed by up to 1 eV per atom.", "Without spin–orbit coupling, which lowers free atoms of Tl, Pb, Bi and Po, the cohesive energy is too high.", "The density takes Pu's mass number as 244.", "Our list of phases has no other structure of this formula, so none was compared.", "A partly filled 5f shell has several states in r²SCAN, and a calculation can end in one that is up to 0.1 eV per atom above the lowest, with another gap and another ranking of the magnetic orders.", "The moments on plutonium are the spins alone, without the orbital moment, which opposes the spin and is usually as large or larger. The real moments on plutonium, and their order, may be quite different, or they may vanish.", "Plutonium has no stable isotope, so this crystal is radioactive.", "Its gap is called direct or indirect in the zone of the magnetic cell, which is twice as large as the crystal's primitive cell and folds its bands. r²SCAN puts the filled 5f levels of plutonium too high and the empty ones too low, so the real gap may be much wider than r²SCAN's, as it was by 1.5 to 2 eV in our tests of three dioxides.", "With spin–orbit coupling a gap in r²SCAN is usually too narrow, so it needn't be nearer the real one than the gap without.", "r²SCAN can choose the wrong magnetic order, or give one to a crystal that really has none."], "caution": "Some of these results are doubtful; see the notes after them.", "values": {"formation_energy_eV_per_atom": -1.795, "energy_above_hull_meV_per_atom": 92, "cohesive_energy_eV_per_atom": 4.62, "band_gap_eV": 1.63, "gap_is_direct": false, "least_direct_gap_eV": 1.65, "density_g_per_cm3": 8.49, "volume_Å3_per_atom": 16.43, "magnetic_order": "antiferromagnetic", "kind_of_order_is_decided_in_this_method": true, "net_moment_μB_per_formula_unit": 0.0, "formation_energy_with_spin_orbit_eV_per_atom": -1.766, "band_gap_with_spin_orbit_eV": 1.28, "dimensions_of_bonding": 3, "is_polar": false, "nearest_neighbours_Å": {"Pu–O": 2.01, "Bi–O": 2.35, "Pb–O": 2.55}, "neighbours": {"Pb": "6 O at 2.55 Å [PbO₆ octahedron, angles 86 to 94°]", "Bi": "6 O at 2.35 Å [BiO₆ octahedron, angles 71 to 100°]", "Pu": "6 O at 2.01 Å [PuO₆ octahedron, angles 85 to 93°]", "O": "1 Pu at 2.01 Å, 1 Bi at 2.35 Å and 1 Pb at 2.55 Å"}, "shortest_distances_of_other_pairs_Å": {"Bi–Pu": 3.4}, "lowest_mixture_of_other_formulas": [{"formula": "Bi2PuO6", "space_group": "Pca2_1", "share_of_atoms": 0.5, "formation_energy_eV_per_atom": -1.937, "structure_is_by_analogy": true}, {"formula": "PbO2", "space_group": "P4_2/mnm", "share_of_atoms": 0.333, "formation_energy_eV_per_atom": -0.964, "structure_is_from": "the Materials Project"}, {"formula": "PuO2", "space_group": "Fm-3m", "share_of_atoms": 0.167, "formation_energy_eV_per_atom": -3.581, "structure_is_from": "the Materials Project"}], "energy_above_that_mixture_meV_per_atom": 92}, "structure": {"cell": {"a": 5.888, "c": 9.85}, "sites": [["Pb", "2b", 0, 0, 0], ["Bi", "2c", "1/3", "2/3", 0.25], ["Pu", "2d", "2/3", "1/3", 0.25], ["O", "12i", 0.042, 0.3853, 0.6386]], "relaxed_in": "r²SCAN", "before_relaxation": {"source": "a calculated one from the Alexandria database", "space_group": "P-31c", "cell": {"a": 5.912, "c": 10.141}, "sites": [["Pb", "2b", 0, 0, 0], ["Bi", "2c", "1/3", "2/3", 0.25], ["Pu", "2d", "2/3", "1/3", 0.25], ["O", "12i", 0.0416, 0.3845, 0.64]]}}, "notes_on_the_results": {"notes": ["Through its 6 O, Pb shares corners with 6 Bi and 6 Pu. Through its 6 O, Bi shares edges with 3 Pu, and corners with 6 Pb. Through its 6 O, Pu shares edges with 3 Bi, and corners with 6 Pb.", "The formation energy is relative to fcc Pb, rhombohedral Bi, distorted δ-Pu (not its usual form, antiferromagnetic in r²SCAN, unlike the real metal) and O₂ molecules.", "Its band edges weren't searched for again with spin–orbit coupling, so its gap with that may be too wide."]}, "run_times": {"relaxation_and_ground_state": ["The learned potential PET-OMat, first guess at the structure, which DFT may not use (18 atoms): 10 s on 4 vCPUs (AMD EPYC).", "r²SCAN single point, 5 runs (18 atoms): from 17 s (48 k-points, light settings) to 60 s (48 k-points, spin-polarised) on 4 vCPUs (Intel Xeon), summing to 3.8 min.", "r²SCAN single point, 13 runs (spin-polarised): from 14 s (18 atoms, 196 k-points) to 3.6 min (36 atoms, 96 k-points) on 16 vCPUs, summing to 13 min.", "r²SCAN relaxation (18 atoms, 48 k-points, spin-polarised, 5 steps): 51 s on 16 vCPUs (Intel Xeon).", "r²SCAN single point with band energies, 4 runs (36 atoms, spin-polarised): from 52 s (12 k-points, bands at 15 k-points) to 6.6 min (96 k-points, bands at 70 k-points) on 16 vCPUs (Intel Xeon), summing to 16 min.", "r²SCAN+SOC single point with band energies (36 atoms, 12 k-points, bands at 15 k-points): 12 min on 16 vCPUs (Intel Xeon).", "Together these used 11 vCPU-hours."]}}